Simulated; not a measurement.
{"formula": "GdNpO4", "space_group": "P4/mmm", "property": "effective masses", "method": {"name": "r²SCAN without spin–orbit coupling or phonons, as the bare bands' conductivity masses, averaged over each edge's carriers at 300 K", "program": "The DFT code and BoltzTraP2 26.3.1"}, "notes": ["A carrier's mass is the harmonic mean over directions.", "The distance to the next band is the least at one k-point, among the states within 0.1 eV of the edge.", "A density-of-states mass is that of one band with both spins which would hold as many carriers.", "The moments are held in their order, which a real crystal may have lost at 300 K. Another order, even of nearly the same energy, can halve or double a heavy mass.", "In reality an actinide's 5f bands are much changed by spin–orbit coupling and by correlation, which are left out, so the figures for any edge that is made of them are only a rough guide.", "The remaining notes are on the crystal's structure and ground state.", "A partly filled 5f shell has several states in r²SCAN, and a calculation can end in one that is up to 0.1 eV per atom above the lowest, with another gap and another ranking of the magnetic orders.", "The ground state's moments on neptunium are the spins alone, without the orbital moments that spin–orbit coupling brings. The real moments on neptunium, and their order, may be quite different, or they may vanish.", "r²SCAN puts the filled 5f levels of neptunium too high and the empty ones too low, so the real gap may be much wider than r²SCAN's, as it was by 1.5 to 2 eV in our tests of three dioxides.", "The ground state's two gaps alone don't show whether spin–orbit coupling has inverted the bands.", "With spin–orbit coupling a gap in r²SCAN is usually too narrow, unless the bands are inverted, so it needn't be nearer the real one than the gap without.", "r²SCAN can choose the wrong magnetic order, or give one to a crystal that really has none."], "caution": "Some of these results are doubtful; see the notes after them.", "values": {"electron_mass_mₑ": 2.1, "electron_masses_by_direction_mₑ": {"in the ab plane": 1.5, "along c": 22}, "electron_density_of_states_mass_mₑ": 2.7, "effective_density_of_conduction_states_at_300_K_per_cm3": 1.1e+20, "conduction_bottom_at": "Z", "distance_to_the_next_conduction_band_of_its_spin_eV": 0.25, "distance_to_the_conduction_bottom_of_the_other_spin_eV": 0.9, "hole_mass_mₑ": 4.4, "hole_masses_by_direction_mₑ": {"in the ab plane": 3.8, "along c": 6.8}, "hole_density_of_states_mass_mₑ": 4.3, "effective_density_of_valence_states_at_300_K_per_cm3": 2.3e+20, "valence_top_at": "Γ", "distance_to_the_next_valence_band_of_its_spin_eV": 0.0, "distance_to_the_valence_top_of_the_other_spin_eV": 1.16}, "structure": {"cell": {"a": 3.778, "c": 5.398}, "sites": [["Gd", "1a", 0, 0, 0], ["Np", "1d", 0.5, 0.5, 0.5], ["O", "4i", 0, 0.5, 0.2657]], "relaxed_in": "r²SCAN", "starting_structure": "a calculated one, made by putting other elements into a structure from the Materials Project or the Crystallography Open Database and relaxing it with the learned potential PET-OMat"}, "ground_state": {"method": "r²SCAN", "program": "dft", "energy_above_hull_meV_per_atom": 34, "magnetic_order": "ferromagnetic", "kind_of_order_is_decided_in_this_method": false}, "notes_on_the_results": {"notes": ["Spin–orbit coupling, which is left out, takes much of r²SCAN's gap, so the real masses may be far from these, and even several times lighter.", "Two bands of one spin meet at the valence top, to within 5 meV.", "HSE06 puts the valence top at M, so the holes' masses may differ from these.", "The gap of these bands, 0.41 eV, is well under HSE06's, 2.07, so their edges may be other states than the real ones, or have other shapes.", "The remaining notes are on the crystal's structure and ground state.", "The crystal lies 34 meV per atom above another structure of this formula, one built by analogy with a form of GdPaO₄, in space group Fddd.", "The magnetic order is undecided, since the lowest states are too close to rank with confidence."], "on_the_method": {"known_error": "We have no test on magnets or on bands as narrow as its holes', whose masses depend strongly on the functional, and whose real carriers often hop as small polarons."}}, "run_times": {"this_property": ["r²SCAN single point with band energies, 2 runs (6 atoms, 512 k-points, spin-polarised): 18 s (bands at 75 k-points) and 26 s (bands at 176 k-points) on 4 vCPUs (AMD EPYC).", "r²SCAN single point with band energies, 3 runs (6 atoms, 512 k-points, spin-polarised): from 10 s (bands at 320 k-points) to 16 s (bands at 273 k-points) on 16 vCPUs (AMD EPYC), summing to 37 s.", "BoltzTraP2, band interpolation and Boltzmann transport (6 atoms, 5 bands, 496 irreducible k-points): 9 s on 4 vCPUs (Intel Xeon).", "Together these used 13 vCPU-minutes."]}}